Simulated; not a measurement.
{"formula": "BaIrAl3", "space_group": "Imma", "property": "Mössbauer parameters", "of": {"nucleus": "193Ir"}, "method": {"name": "r²SCAN", "program": "dft", "known_error": "These runs use's own PAW data, which differ from the ground state's."}, "notes": ["Spin–orbit coupling is left out, which can move the gradients at and beside Ir. In our tests it moved some heavy elements' by next to nothing, and Bi's in Bi₂Se₃ by over half.", "Where the asymmetry is near 1, the signs and Vzz's axis say little."], "structure": {"cell": {"a": 6.353, "b": 9.743, "c": 7.187}, "sites": [["Ba", "4e", 0, 0.25, 0.4029], ["Ir", "4a", 0, 0, 0], ["Al", "4e", 0, 0.25, 0.9157], ["Al", "8g", 0.25, 0.5525, 0.25]], "relaxed_in": "r²SCAN", "starting_structure": "a calculated one from the Open Quantum Materials Database"}, "values": {"sites": {"Ir": {"isomer_shift_mm_per_s": 0.65, "quadrupole_splitting_mm_per_s": -2.15, "Vzz_1e21_V_per_m2": -12.4, "asymmetry": 0.92, "Vzz_axis": "at 89° to its shortest bond (to Al)"}}}, "ground_state": {"method": "r²SCAN", "program": "dft", "energy_above_hull_meV_per_atom": 6, "magnetic_order": "none"}, "notes_on_the_results": {"notes": ["The parameters are for atoms at rest. Velocities are for the γ ray of 73 keV. The splitting has the sign of eQVzz, for the ground level's tabulated quadrupole moment Q of +751 mb (Stone, IAEA, INDC(NDS)-0833, 2021).", "By Löwdin's projections in the DFT code, Ir's d orbitals hold 8.20 electrons, and dxy + dx²−y² − (dxz + dyz)/2 − dz² is −0.11, with z along the axis of Vzz. These counts move charge from anions to cations, so they compare only between sites with like neighbours, and to about 0.03 electron. A positive imbalance makes Vzz more positive, but uneven p orbitals, which aren't counted, often outweigh it.", "The isomer shift is against Ir metal, from the density at the nucleus by a straight line that is fitted to the measured shifts of 7 sites. So few sites make the known error itself unsure, and five of them are complex ions, which we calculated in salts of our own choice."]}, "run_times": {"this_property": ["r²SCAN single point with electric field gradients (10 atoms, 1,728 k-points): 1.7 min on 4 vCPUs (Intel Xeon).", "r²SCAN single point with electric field gradients on a coarser k-mesh as a check (10 atoms, 10×10×10 k-mesh): 27 s on 4 vCPUs (Intel Xeon).", "r²SCAN single point (10 atoms, 384 k-points): 22 s on 4 vCPUs (AMD EPYC).", "Together these used 10 vCPU-minutes."]}}